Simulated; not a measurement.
{"property": "core-level binding energies and their shifts (XPS)", "surface": "fluorinated anatase TiO₂(101), with 5.2 terminal F and 5.2 bridging F per nm²", "species": "The face's own top atoms, with nothing added.", "structure_from": "r²SCAN+rVV10 in our DFT code relaxed it.", "series": ["Core levels of fluorinated crystalline oxides, changing the oxide"], "slab": "The slab was cut from the bulk crystal, with 4 corrugated layers, of which the lowest is held. Some of the top layer's O were each exchanged for two F, at places that were sought with the learned potential PET-MAD and ranked in r²SCAN+rVV10. Its back has the same ending, which is held too. Here its cell has 24 F, 48 Ti and 84 O in all, on 1.16 nm².", "definition": "A binding energy is the energy that takes one electron out of that atom's core shell, with the other electrons relaxed and the nuclei held, as in the main line of an X-ray photoelectron spectrum (XPS). It counts from the clean face's vacuum level, with the substrate's own lines held where they are on the clean face, as spectra are aligned in practice. A measured spectrum counts from the sample's Fermi level, and so lies several eV lower, so it's the distances between the lines here, the substrate's included, that compare with one. A shift is this line less the other, so that a positive one is a higher binding energy. Its initial-state part is the change in the depth of the shell's Kohn–Sham level without a hole, and its final-state part is the rest, which is negative where the hole is better screened. Satellites, multiplets and vibrations are left out.", "method": "Plane-wave PAW DFT in VASP 6.6.1, in r²SCAN, HSE06 and PBEsol, all on that one structure, with a cutoff of 450 eV, real-space projectors, Gaussian smearing of 0.05 eV, the Γ point, and the Coulomb kernel cut off across the vacuum. The PAW files are F, Ti_sv and O. Each energy is the difference of two self-consistent total energies, with and without the hole (ΔSCF). The hole is spherical and has no spin, and the rest of the core is frozen. The runs have no spin. The electron leaves the slab. Our own classical correction turns the thin slab, with a hole in every cell, into a thick solid with one hole. It treats the hole as a charge in a layered dielectric (after Komsa and Pasquarello, Phys. Rev. Lett. 110, 095505, 2013), whose permittivity is the slab's own answer to a field in r²SCAN. With a hole the bands' fillings are held, with few or no empty bands, so VASP's warnings of too few bands and of their order are expected. The energy is minimised until a step gains under 3 meV, or for at most 16 steps (twice, if those still gain over 30), in PBEsol from the ground state's orbitals, and then in each other functional from the last one's. That aims at the state which grows out of the ground state, though where the hole pulls an empty level down, electrons can drift into it. Charges are Bader's, from critic2, and count the hole's own. They're only a rough guide to a shift, since a hole makes its atom's basin swell, and the border between two atoms of one element moves easily. A bond here is a distance within about 0.4 Å of the sum of two covalent radii.", "scale": "The calculation gives only differences, so each functional is made to match one measured line of each element, which no shift depends on: F 1s at 694.31 eV in HF gas (as given by Beach, 1985); Ti 2p3/2 at 453.8 eV from the Fermi level in titanium (as given by the X-Ray Data Booklet), with HSE06 made to match r²SCAN on TiCl4 gas instead; O 1s at 539.9 eV in H2O gas (as given by Ozaki et al., 2016). ", "known_errors": "Our lab check was on OH, water and small molecules on oxides, half of them on TiO₂. r²SCAN missed 14 measured shifts between two lines of one element in one sample by 0.30 eV on average, or 11% of their mean size (HSE06 by 0.31 eV and PBEsol by 0.29 eV), and by 1.1 at most, and had the right sign in 14 of the 14 of 0.2 eV or more. It missed 4 distances between lines of unlike elements by 0.34 eV on average, or 0.16% (HSE06 by 0.26 eV and PBEsol by 0.53 eV), and by 0.5 at most. That met our own marks. It had no case like this one, with such a species on this sort of substrate, so these values' errors may be larger. A transition metal's own line in a compound is less sure: r²SCAN missed 6 measured shifts of Ti, Cr, Fe and Co between gases by 0.45 eV on average, or 18% (HSE06 by 0.30 eV). The scale of Ti is set in a metallic crystal, and carries over to other materials less well. On such scales r²SCAN's binding energies of gases were off from measurements by -0.1 to +0.1 eV for Sn, -1.2 to -0.3 eV for Ti, -1.1 to -0.3 eV for Cr, +0.3 to +0.4 eV for Fe and +0.2 to +0.9 eV for Co (at most 0.3%), and no other element was tested. A distance between such a line and another element's has that error too, and shifts between like compounds should be surer. On the molecules by which we chose the PAW files, r²SCAN's shifts differed on average from those of all-electron PySCF, whose whole core relaxes, by 0.03 eV for F (3%; 8 molecules; 0.01 eV in the final-state part alone), 0.09 eV for Ti (3%; 3 molecules; 0.10 eV in the final-state part alone) and 0.03 eV for O (2%; 8 molecules; 0.05 eV in the final-state part alone). In tests on a few insulators and semiconductors, a line moved by 0.03 eV on average and 0.16 at most with the holes twice as far apart, at the same coverage (21 holes, in PBEsol); by 0.03 eV on average and 0.10 at most with a thicker slab (9 holes, in PBEsol); by 0.01 eV on average and 0.08 at most with a finer k-mesh (15 holes, in PBEsol); by 0.03 eV on average and 0.13 at most with a cutoff of 600 eV and exact projectors (9 holes, in r²SCAN). Between our thin slabs of one compound, the distance of the substrate's own lines from each other varies by up to about 0.4 eV (0.7 in SrTiO₃). A line also depends on its structure: bonds 0.02 Å shorter moved one molecule's Hf 4f by 0.22 eV.", "substrate": {"about": "Its own lines are of a hole on one atom near the clean slab's middle, which is only 8 Å under its outermost atoms, moved by their initial-state shifts to the mean of that element's atoms there.", "binding_energy_eV": {"Ti 2p3/2": {"r²SCAN": 465.16, "HSE06": 465.6, "PBEsol": 464.58}, "O 1s": {"r²SCAN": 537.34, "HSE06": 537.54, "PBEsol": 537.26}}, "electronic_permittivity_in_the_slab's_middle_in_r²SCAN": 6.1}, "lines": [{"line": "F 1s", "atom": "F1", "which_is": "F bonded to Ti", "atoms_like_it_with_itself": 6, "bond_lengths_ang": {"Ti": [1.75]}, "height_over_the_clean_face's_outermost_heavy_atom_ang": 0.0, "binding_energy_eV": {"r²SCAN": 691.17, "HSE06": 691.27, "PBEsol": 691.04}, "in_r²SCAN": {"bader_charge_without_and_with_the_hole_e": [-0.56, 0.06], "correction_for_the_hole's_images_already_included_eV": 3.31}}, {"line": "Ti 2p3/2", "atom": "Ti2", "which_is": "Ti bonded to 2 F and 4 O", "atoms_like_it_with_itself": 6, "bond_lengths_ang": {"F": [1.74, 1.99], "O": [1.93, 1.93, 1.97, 2.07]}, "height_over_the_clean_face's_outermost_heavy_atom_ang": -1.7, "doubt": "Its energy was slow to settle, probably as electrons drifted into a level that the hole pulls down. So every functional's value may include some or all of that transfer, and a measured line may be split, or lie higher. The functionals differ by over 1 eV, which is far more than usual.", "binding_energy_eV": {"r²SCAN": 465.72, "HSE06": 466.17, "PBEsol": 465.13}, "shifts": [{"from": "the substrate's own line", "eV": {"r²SCAN": 0.56, "HSE06": 0.57, "PBEsol": 0.55}, "initial-state_part_in_r²SCAN_eV": 0.09, "final-state_part_in_r²SCAN_eV": 0.47}], "in_r²SCAN": {"bader_charge_without_and_with_the_hole_e": [2.39, 2.2], "correction_for_the_hole's_images_already_included_eV": 3.11}}, {"line": "O 1s", "atom": "O3", "which_is": "O bonded to 3 Ti", "atoms_like_it_with_itself": 6, "bond_lengths_ang": {"Ti": [1.93, 1.93, 2.0]}, "height_over_the_clean_face's_outermost_heavy_atom_ang": -2.0, "binding_energy_eV": {"r²SCAN": 537.49, "HSE06": 537.67, "PBEsol": 537.43}, "shifts": [{"from": "the substrate's own line", "eV": {"r²SCAN": 0.15, "HSE06": 0.14, "PBEsol": 0.17}, "initial-state_part_in_r²SCAN_eV": -0.1, "final-state_part_in_r²SCAN_eV": 0.25}], "in_r²SCAN": {"bader_charge_without_and_with_the_hole_e": [-1.16, -0.75], "correction_for_the_hole's_images_already_included_eV": 3.1}}, {"line": "F 1s", "atom": "F4", "which_is": "F bonded to 2 Ti", "atoms_like_it_with_itself": 6, "bond_lengths_ang": {"Ti": [1.98, 1.99]}, "height_over_the_clean_face's_outermost_heavy_atom_ang": -1.1, "binding_energy_eV": {"r²SCAN": 691.94, "HSE06": 692.09, "PBEsol": 691.73}, "in_r²SCAN": {"bader_charge_without_and_with_the_hole_e": [-0.69, 0.01], "correction_for_the_hole's_images_already_included_eV": 3.17}}, {"line": "Ti 2p3/2", "atom": "Ti5", "which_is": "Ti bonded to 5 O and F", "atoms_like_it_with_itself": 6, "bond_lengths_ang": {"O": [1.86, 1.93, 1.93, 1.95, 2.0], "F": [1.98]}, "height_over_the_clean_face's_outermost_heavy_atom_ang": -2.8, "doubt": "The functionals differ by over 1 eV, which is far more than usual.", "binding_energy_eV": {"r²SCAN": 465.37, "HSE06": 465.8, "PBEsol": 464.78}, "shifts": [{"from": "the substrate's own line", "eV": {"r²SCAN": 0.2, "HSE06": 0.2, "PBEsol": 0.2}, "initial-state_part_in_r²SCAN_eV": 0.04, "final-state_part_in_r²SCAN_eV": 0.16}], "in_r²SCAN": {"bader_charge_without_and_with_the_hole_e": [2.34, 2.13], "correction_for_the_hole's_images_already_included_eV": 3.02}}, {"line": "O 1s", "atom": "O6", "which_is": "O bonded to 3 Ti", "atoms_like_it_with_itself": 6, "bond_lengths_ang": {"Ti": [1.93, 1.93, 1.97]}, "height_over_the_clean_face's_outermost_heavy_atom_ang": -2.5, "binding_energy_eV": {"r²SCAN": 537.62, "HSE06": 537.82, "PBEsol": 537.54}, "shifts": [{"from": "the substrate's own line", "eV": {"r²SCAN": 0.28, "HSE06": 0.28, "PBEsol": 0.28}, "initial-state_part_in_r²SCAN_eV": 0.04, "final-state_part_in_r²SCAN_eV": 0.24}], "in_r²SCAN": {"bader_charge_without_and_with_the_hole_e": [-1.16, -0.75], "correction_for_the_hole's_images_already_included_eV": 3.07}}, {"line": "O 1s", "atom": "O7", "which_is": "O bonded to 3 Ti", "atoms_like_it_with_itself": 6, "bond_lengths_ang": {"Ti": [1.88, 1.95, 2.07]}, "height_over_the_clean_face's_outermost_heavy_atom_ang": -3.4, "binding_energy_eV": {"r²SCAN": 537.31, "HSE06": 537.5, "PBEsol": 537.24}, "shifts": [{"from": "the substrate's own line", "eV": {"r²SCAN": -0.03, "HSE06": -0.04, "PBEsol": -0.02}, "initial-state_part_in_r²SCAN_eV": -0.13, "final-state_part_in_r²SCAN_eV": 0.1}], "in_r²SCAN": {"bader_charge_without_and_with_the_hole_e": [-1.16, -0.76], "correction_for_the_hole's_images_already_included_eV": 3.01}}], "agreement_of_the_functionals": {"shifts_whose_sign_they_agree_on": 4, "shifts_whose_sign_they_disagree_on": 0, "other_shifts_within_0.1_eV_of_zero_in_one_or_more": 1, "their_mean_span": "0.02 eV, or 6% of the shifts' mean size"}, "structure": {"about": "In Å, with z along the outward normal. The atoms with lines are numbered, and the slab's nearest atoms follow.", "cell_ang": [[11.325, 0.0, 0.0], [0.0, 10.247, 0.0], [0.0, 0.0, 26.0]], "atoms": ["F1 0.00 0.00 0.00", "Ti2 -1.89 -4.70 -1.69", "O3 3.78 -4.98 -1.99", "F4 -3.78 2.33 -1.11", "Ti5 -1.89 -1.70 -2.76", "O6 1.89 -6.49 -2.51", "O7 -1.89 -3.54 -3.41", "F -1.89 -5.13 0.00", "Ti 0.00 0.42 -1.69", "O -1.89 -1.39 -4.59", "Ti -1.89 -3.27 -5.27", "Ti 3.77 -6.82 -2.76", "Ti 0.00 -6.82 -2.76", "O -3.78 -1.37 -2.51", "O 0.00 -1.37 -2.51", "O 0.00 -4.98 -1.99", "O -3.78 -4.98 -1.99", "Ti 5.66 -4.70 -1.69", "Ti 1.89 -4.70 -1.69", "O -1.89 -6.49 -2.51", "Ti -3.78 3.42 -2.76", "F -1.89 -2.80 -1.11", "Ti -3.78 0.42 -1.69", "O -1.89 0.14 -1.99", "O -3.78 1.58 -3.41", "O -5.66 3.75 -2.51", "F 0.00 -7.92 -1.11", "F -3.77 0.00 0.00", "O 1.89 0.14 -1.99", "F 3.77 -7.92 -1.11", "F 5.66 -5.12 0.00"]}, "run_times": ["the ground state of a slab in VASP, in PBEsol and then r²SCAN and then HSE06, with its answer to a field (156 atoms): 7,330 s on 16 vCPUs (AMD EPYC).", "a core hole of a slab in VASP, in PBEsol and then r²SCAN and then HSE06, 9 runs (156 atoms): 2,043 to 5,116 s each on 16 vCPUs (AMD EPYC, Intel Xeon)."]}